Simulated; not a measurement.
{"formula": "Rb3TaPo2S2", "space_group": "Fmm2", "property": "Bader charges", "method": {"name": "r²SCAN+rVV10, with Bader's analysis of the density", "program": "our DFT code", "known_error": "In our tests on over 100 crystals, our DFT code's and VASP's mean charges of an element differed by 0.01 e in the median, and by about 0.3 e at most, in perchlorates, where our DFT code's match a calculation with all the electrons."}, "notes": ["A Bader charge is not an oxidation state: in a salt it's usually smaller, and in an alloy it also counts how the atoms share the space.", "Our own script averages the atoms' charges, and gives any maximum of the density on a bond between two like atoms of a non-metal or metalloid to those atoms.", "The values leave out spin–orbit coupling.", "The remaining notes are on the crystal's structure and ground state.", "Nearly all the compounds of Po from which the hull is built are copies of like elements' compounds, so a missing competing phase is likelier than usual.", "Without spin–orbit coupling, the gap in r²SCAN+rVV10 of a compound of Pb, Bi or Po can be far wider than the real one, as it is in PbTe and Bi₂Te₃.", "With spin–orbit coupling a gap in r²SCAN+rVV10 is usually too narrow, so it needn't be nearer the real one than the gap without."], "values": {"mean_charges_e": {"Rb": 0.8, "Ta": 1.74, "Po": -0.99, "S": -1.08}, "mean_basin_volumes_Å3": {"Rb": 30.8, "Ta": 17.6, "Po": 59.0, "S": 41.5}}, "structure": {"cell": {"a": 11.489, "b": 12.315, "c": 8.828}, "sites": [["Rb", "4a", 0, 0, 0], ["Rb", "8b", 0.25, 0.25, 0.1102], ["Ta", "4a", 0, 0, 0.5337], ["Po", "8c", 0, 0.1836, 0.3579], ["S", "8d", 0.1591, 0, 0.681]], "relaxed_in": "r²SCAN+rVV10", "starting_structure": "a guess, made by putting other elements into another crystal's structure, with its cell estimated from like compounds, by learned potentials and a fit to DFT's volumes"}, "ground_state": {"method": "r²SCAN+rVV10", "program": "our DFT code", "energy_above_hull_meV_per_atom": 80, "magnetic_order": "none"}, "run_times": {"this_property": ["Our DFT code, r²SCAN+rVV10 single point with Bader charges (8 atoms, 5×5×5 k-mesh): 45 s on 4 vCPUs (Intel Xeon)."]}}